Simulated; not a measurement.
{"title": "Selective deposition: Mo(CO)₆ [hexacarbonylmolybdenum] on a layer of the inhibitor BuNH₂ [butylamine] on bare W(110)", "layer": {"each_molecule_binds_by": "BuNH₂ → C₄H₁₀N* + ½ H₂", "molecules_in_the_full_cell": 9, "molecules_per_nm2": 6.1, "note": "The layer is taken as given here, whether or not it would form and last at a process's temperature."}, "notation": "A star marks what is bound to the surface, and an inhibitor's group is written as its formula in square brackets.", "series": [{"series": "Selective deposition: Mo(CO)₆ [hexacarbonylmolybdenum] on a layer of BuNH₂ [butylamine] on each surface", "what_changes": "the surface"}, {"series": "Selective deposition: each precursor on a layer of BuNH₂ [butylamine] on bare W(110)", "what_changes": "the precursor"}, {"series": "Selective deposition: Mo(CO)₆ [hexacarbonylmolybdenum] on a layer of each inhibitor on bare W(110)", "what_changes": "the inhibitor"}], "method": {"slab": "The slab was cut from the bulk crystal, with 4 atomic layers. The lowest 2 are held at the bulk's places. Its pattern was then repeated in a wider cell. Learned potentials proposed the layer's packing. For this record DFT relaxed all but the 42 held atoms of the slab's 219 (W₈₄C₃₆H₉₀N₉), in a periodic cell of 12.94 by 12.94 Å at 118° (1.48 nm²) that is 32.5 Å high. Those atoms and that height are the full layer's.", "dft": "Plane-wave PAW DFT, with a cutoff of 540 eV (around which the plane waves fade out), a 2×2 mesh of k-points shifted from Γ by 0.5 and 0.5 of a step, Gaussian smearing of 0.2 eV and a dipole correction. Each gas is one molecule in a box, at the same cutoff. Structures were converged on r²SCAN+rVV10's own forces, to 0.05 eV/Å, or at worst 0.1, unless a doubt says otherwise, by our optimiser, in which a learned potential only chooses the next point. Each energy is then a single point with a search for lower electronic states, magnetic ones included. The values in optB88-vdW and rev-vdW-DF2 are such single points on r²SCAN+rVV10's structures, and not those methods' own minima or saddles.", "search": "The structures were proposed by the potential PET-MAD (PET-MAD-S 1.6, learned from r²SCAN without spin), with D3(BJ) added. For binding, the whole precursor was dropped on the layer from up to 24 starts, and the lowest were briefly annealed with the layer. A reaction's own start counts as bound too, unless the potential's way in to it has a hump that would hinder it. A lower start behind such a hump is noted, or listed as a reaction if it binds by over 1.8 eV. Each search's energies count from the lowest, in DFT, of a few forms of the layer alone, among them any lower one that it had itself made. These reactions were searched, unless a note says otherwise: the sort that is fastest on the clean face and up to two others, at the roomiest places that the layer leaves, and the likeliest of a few sorts of attack on the inhibitor. For each, the precursor was lowered into the layer from up to 24 starts, held with its bonds half made, and annealed. The lowest structures were climbed to saddles, or scanned along those bonds. Where the top was low, the precursor was also drawn back out by stages, to look for a higher point on its way in. DFT then converged the best path's top and its products, but didn't follow the path between them. A saddle has a negative curvature in DFT along the reacting bonds, and may have soft unstable motions besides. Where none was reached, the top is a structure that springs held, without the springs' energy, which can lie above or below the true saddle. Where the way in has a top too, the values are for the one whose free energy at 500 K is estimated to be higher, and each rate takes whichever is higher by its own method and temperature. A second learned potential also annealed some of the best structures, and its structure is used where DFT found that clearly lower. A lower pose or path, or another reaction altogether, may exist.", "states": "All of these are r²SCAN+rVV10's, unless a key names another method. An atom's number is its place in the cell, and a bonded neighbour is any atom within about 1.3 times the sum of the covalent radii, which at a saddle can be a mere contact. Energies count from the surface before the step, with any arriving gas far away. The dipole is the whole cell's, and is positive where its positive end is on top. The room above a site is the mean distance to the inhibitors' nearest heavy atom from points 1.5, 3 and 4.5 Å above it, each counted up to 6 Å. Positions are those of the precursor and the atoms that hold it, with the vacuum along +z.", "rates": "Rates are by transition-state theory, from each named method's energies on r²SCAN+rVV10's structures, with a value for each temperature. The spread is the range of the methods' logarithms. rev-vdW-DF2 and optB88-vdW are close kin, so their agreement shows little. Gases are ideal, with their translation, rigid rotation, symmetry number and spin. Estimated vibrations come from a rule of ours, which turns a gas's rigid motions into soft vibrations and is fitted to calculated ones, so their prefactors are only typical ones. On 919 calculated states, most of them outside that fit, it misses the free energy's thermal part by 12% on average (about 13-fold in a rate at 280 °C), and by far more with bulky ligands, so it's shifted to match a like calculated state where there is one. For a bulky precursor that is bonded or reacting on an insulator's layer, that shift instead comes from fits of ours to how tightly its structure is held, made on about 4,000 calculated states. With each face left out in turn, they miss those states' thermal part by 5% on average (about threefold in a rate at 250 °C). They're less sure in the most crowded states, and at a top that is no saddle. On a conductor's layer the same fits are used, and are less sure, since they were made on insulators. They're corrected there by half of their mean miss on the clean face, for that precursor or else for others. Every site is taken to cover 0.2 nm², to match the calculated one, to ignore its neighbours and to trap each molecule that strikes it while it's empty. Desorption follows from that by detailed balance. “At once” marks a constant over kT/h, about 10¹³ s⁻¹, where this theory fails and no spread is given. A reaction's rate is how fast an unreacted site is converted for good, if that were its only reaction. A product can fall back until its by-product leaves, or until a further step uses it up, which is assumed to take a second. Only the time that a site spends unreacted is counted, so a rate can exceed that step's. The rate includes the wait for a molecule, so it can't exceed the collisions, and methods that all reach that limit may still differ on the barrier. Tunnelling, other conformers and a weakly bound molecule's free gliding are left out, so the spread isn't the whole error. These are single steps on an ideal face, and not rates of growth."}, "known_errors": ["This method's transition states missed our check against measurements: r²SCAN+rVV10 put 18 of 19, mostly of small molecules on silicon and metals, lower against the gas than experiments do, and was off by 0.38 eV on average (76% of their mean size, or 3.7 decades in a rate at 250 °C), and rev-vdW-DF2 by 0.30 eV (59%). A second check judged r²SCAN+rVV10's mean errors by pass marks that we fixed beforehand. Its measurements are mostly of small molecules, and its desorptions mostly of weakly bound ones, near 200 K. The 55 free-energy barriers to desorption from metals were 22% off, mostly too high, which passes, but is no better than guessing one value for all (rev-vdW-DF2 was 30% off, mostly too low, and misses). Without Au and Ag r²SCAN+rVV10's error is 32%, which would miss. The 31 on bare oxides and graphite were 18% off, which passes (rev-vdW-DF2 was 29% off, and misses). The 20 prefactors of desorption were 1.5 decades off, mostly too high, which only just passes, but is no better than guessing one value for all. The 16 free-energy barriers to a first reaction on metals were 26% off, mostly too low, which misses (rev-vdW-DF2 was 26% off, mostly too low, and misses). The 14 free-energy barriers to a layer's decomposition on metals were 51% off, mostly too high, which misses, and is no better than guessing one value for all (rev-vdW-DF2 was 50% off, and misses). The worst was four times too high, in a perfect layer that left its fragments no free site, and 3 more layers gave no value. The 10 chances that a precursor reacts at a collision were 4.2 decades off, too high in 8, which misses, and is no better than guessing one value for all (rev-vdW-DF2 was 4.0 decades off, too high in 8, and misses). About half of those references are our estimates from the dose that saturates a face, whereas the calculation is for its best site. The 12 chances that H₂ or CH₄ reacts at a collision with a metal were 1.6 decades off, too high in 12, which passes (rev-vdW-DF2 was 1.0 decades off, too high in 10, and passes). The 43 full layers' densities were 27% off, which misses. On metals the outcome was right for 42 of 43 molecules that react on heating, and 18 of 27 that leave whole, which misses. Another 5 of its slowest cases hadn't ended. No rate was checked for a precursor of Mo, Ru or Hf, on a native oxide, or for any precursor on a layer.", "The layer is one packing in a small periodic cell, on an ideal slab, and a missing molecule repeats in every cell. A real layer has a range of gaps, and boundaries and dirt, and can spread aside to make room. A co-reactant can also change it, as by hydrolysing a silane's remaining ligands. So these numbers don't say whether a real film grows. No barrier in a layer has been checked against a measurement.", "Forty cases on layers were searched again, from another seed and with twice the effort. In r²SCAN+rVV10, 76 bound states moved by 0.06 eV on average (5% of the binding), and three were lower by 0.2 to 0.9 eV. 126 reactions' tops moved by 0.15 eV (13% of their mean distance from the gas's level): 12 were lower by 0.2 to 1.3 eV, and 14 higher by 0.2 to 1.0. So the fastest rate at 250 °C moved over a hundredfold on 17 of 75 faces. Both searches share their potentials and their rules for sites, and can miss the same path.", "Outside the rates, energies are electronic ones, extrapolated to no smearing, with no zero-point, thermal or entropy terms and no spin–orbit coupling. They hold for this slab and coverage, and the slab's size wasn't varied for this case.", "These are calculated steps on ideal slabs, and no forecast of whether or where a film grows, even where the methods agree. A rule that we built on such steps called 22 of 50 published cases of selective deposition rightly (44%), where always saying “no selectivity” gets 25."], "on_the_full_layer": {"the_layer_alone": {"room_above_the_roomiest_site_Å": 1.9, "work_function_eV": 2.66, "dipole_e_Å": 1.97}, "binding": {"value": {"quantity": "adsorption energy of the whole precursor, which is negative where it binds", "eV": {"r²SCAN+rVV10": -0.34, "optB88-vdW": -0.45, "rev-vdW-DF2": -0.27}, "agreement": "The slab's 3 methods with dispersion agree on the sign, and span 0.18 eV, or 53% of r²SCAN+rVV10's value."}, "held_by": "no bond or hydrogen bond, going by distances", "shortest_distances_Å": {"its O to an inhibitor's H": 2.62}, "height_of_its_Mo_above_the_undisturbed_layer's_highest_heavy_atom_Å": 4.0, "bader_charge_of_the_bound_molecule_e": -0.08}, "reactions": [{"sort": "scission of its Mo–CO bond", "equation": "Mo(CO)₆ → Mo(CO)₅* + CO*", "outcome": "Its products didn't keep their bonds as DFT relaxed them."}], "not_searched": ["No attack on the inhibitor was searched, since none of the usual sorts suits it and this precursor."], "rates": {"celsius": [150, 250, 350], "gas_pressure_Pa": 10, "log10_collisions_with_a_site_per_second": [4.2, 4.2, 4.1], "the_whole_molecule": {"vibrations": "estimated", "entropy_of_adsorption_J_per_mol_K_at_250_C_and_1_bar": -162, "desorption": {"log10_rate_constant_per_second": {"r²SCAN+rVV10": ["at once", "at once", "at once"], "rev-vdW-DF2": ["at once", "at once", "at once"], "optB88-vdW": [12.4, "at once", "at once"]}}, "log10_share_of_sites_taken_if_it_did_not_react": {"r²SCAN+rVV10": [-9.5, -10.1, -10.5], "rev-vdW-DF2": [-10.3, -10.7, -11.0], "optB88-vdW": [-8.2, -9.1, -9.6], "spread": [2.1, 1.6, 1.4]}}}, "notes_on_the_results": {"doubts": ["No reaction with lasting products was found, which doesn't show that there is none."]}}, "on_the_layer_with_one_molecule_missing": {"the_layer_alone": {"room_above_the_roomiest_site_Å": 2.1, "work_function_eV": 2.76, "dipole_e_Å": 1.89}, "binding": {"doubts": ["Some of these results are doubtful; see the notes after them."], "value": {"quantity": "adsorption energy of the whole precursor, which is negative where it binds", "eV": {"r²SCAN+rVV10": -0.4, "optB88-vdW": -0.59, "rev-vdW-DF2": -0.35}, "agreement": "The slab's 3 methods with dispersion agree on the sign, and span 0.24 eV, or 60% of r²SCAN+rVV10's value."}, "held_by": "no bond or hydrogen bond, going by distances", "shortest_distances_Å": {"its O to an inhibitor's H": 2.42}, "height_of_its_Mo_above_the_undisturbed_layer's_highest_heavy_atom_Å": 2.5, "bader_charge_of_the_bound_molecule_e": -0.07, "notes_on_the_results": {"doubts": ["The whole precursor also has a lower state between the inhibitors. In r²SCAN+rVV10 it lies at -1.73 eV from the gas, and a held structure on that way in at +2.36. The rates don't wait in it, and so may be too high where it's cool."]}}, "reactions": [{"sort": "scission of its Mo–CO bond", "equation": "Mo(CO)₆ → Mo(CO)₅* + CO*"}], "not_searched": ["No attack on the inhibitor was searched, since none of the usual sorts suits it and this precursor."], "rates": {"celsius": [150, 250, 350], "gas_pressure_Pa": 10, "log10_collisions_with_a_site_per_second": [4.2, 4.2, 4.1], "the_whole_molecule": {"vibrations": "estimated", "entropy_of_adsorption_J_per_mol_K_at_250_C_and_1_bar": -162, "desorption": {"log10_rate_constant_per_second": {"r²SCAN+rVV10": [12.9, "at once", "at once"], "rev-vdW-DF2": ["at once", "at once", "at once"], "optB88-vdW": [10.8, 11.9, 12.6]}}, "log10_share_of_sites_taken_if_it_did_not_react": {"r²SCAN+rVV10": [-8.7, -9.5, -9.9], "rev-vdW-DF2": [-9.4, -10.0, -10.4], "optB88-vdW": [-6.6, -7.7, -8.5], "spread": [2.8, 2.3, 1.9]}}, "reactions": [{"equation": "Mo(CO)₆ → Mo(CO)₅* + CO*"}]}}, "run_times": ["annealing of the layer with the learned potential PET-MAD and D3(BJ), 2 runs (204 to 219 atoms): 636 to 730 s each on 16 vCPUs (AMD EPYC).", "search for the precursor's poses on the layer with the learned potential PET-MAD and D3(BJ), 2 runs (217 to 232 atoms): 1,042 to 1,157 s each on 16 vCPUs (AMD EPYC).", "search for the precursor's reaction in the layer with the learned potential PET-MAD and D3(BJ), 2 runs (217 to 232 atoms): 4,957 to 6,756 s each on 16 vCPUs (AMD EPYC).", "r²SCAN+rVV10 relaxation of a molecule in the DFT code, with the learned potential PET-MAD choosing the steps (13 atoms): 85 s on 8 vCPUs (AMD EPYC).", "r²SCAN+rVV10 single point of a molecule in the DFT code, with a search for lower electronic states (13 atoms): 46 s on 8 vCPUs (AMD EPYC).", "r²SCAN+rVV10 relaxation, with the learned potential PET-MAD choosing the steps, 10 runs (204 to 232 atoms): 82 to 690 s each on 16 vCPUs (AMD EPYC, Intel Xeon).", "anneals by molecular dynamics, and relaxations with a learned potential, and not DFT, 5 runs (217 to 232 atoms): 158 to 271 s each on one shared H100.", "a run of the DFT code that needed more memory, 2 runs (217 to 232 atoms): 1,769 to 1,859 s each on 16 vCPUs (AMD EPYC).", "r²SCAN+rVV10 single point, with a search for lower electronic states, 2 runs (217 to 232 atoms): 687 to 1,199 s each on 32 vCPUs (AMD EPYC, Intel Xeon).", "r²SCAN+rVV10 single point, with a search for lower electronic states, 9 runs (204 to 232 atoms): 1,359 to 4,472 s each on 16 vCPUs (AMD EPYC, Intel Xeon).", "r²SCAN+rVV10 search for a saddle in the DFT code, with the learned potential PET-MAD choosing the steps, 4 runs (217 to 232 atoms): 1,699 to 8,196 s each on 16 vCPUs (AMD EPYC, Intel Xeon).", "r²SCAN+rVV10 held relaxation, with the learned potential PET-MAD choosing the steps, 2 runs (217 to 232 atoms): 358 to 433 s each on 16 vCPUs (AMD EPYC, Intel Xeon).", "rev-vdW-DF2 single point, with a search for lower electronic states, 11 runs (204 to 232 atoms): 663 to 4,609 s each on 16 vCPUs (AMD EPYC, Intel Xeon).", "optB88-vdW single point, with a search for lower electronic states, 11 runs (204 to 232 atoms): 660 to 2,295 s each on 16 vCPUs (AMD EPYC, Intel Xeon).", "rev-vdW-DF2 single point of a molecule in the DFT code, with a search for lower electronic states (13 atoms): 25 s on 8 vCPUs (AMD EPYC).", "optB88-vdW single point of a molecule in the DFT code, with a search for lower electronic states (13 atoms): 25 s on 8 vCPUs (AMD EPYC)."]}